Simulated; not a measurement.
{"formula": "K2NaMnO4", "space_group": "Fddd", "property": "electric field gradients and quadrupole couplings", "method": {"name": "r²SCAN+U (U = 1.7 eV on Mn)", "program": "dft", "known_error": "In our tests on 74 crystals, none a known magnet or with a U, 83 quadrupole couplings lay typically 10% from the measured ones, but small ones can be far off, and in four salts with nearly degenerate d orbitals Fe's Mössbauer splittings were mostly 1.6 to 3 times too large."}, "notes": ["The gradients are for atoms at rest. Vzz is the tensor's principal value of largest size. A coupling is the size of eQVzz/h, for the isotope's tabulated quadrupole moment Q (Stone, IAEA, INDC(NDS)-0833, 2021). A site's number counts its element's sites in the structure's order.", "The gradients are those of the magnetic state, whose order, uneven filling of the orbitals or slight distortion can give a site a gradient or an asymmetry that the structure's symmetry forbids. Where it makes a site's atoms differ, the largest is given. An NQR line leaves out the hyperfine field of that order, which would split it.", "The remaining notes are on the crystal's structure and ground state.", "In our tests on oxides, the gap in r²SCAN with a U missed measured ones by 0.5 eV on average, and was about as often too wide as too narrow.", "r²SCAN+U can choose the wrong magnetic order, or give one to a crystal that really has none."], "caution": "The crystal's structure or ground state is in some doubt; see the notes after the results.", "structure": {"origin_choice": 2, "cell": {"a": 10.355, "b": 11.293, "c": 17.022}, "sites": [["K", "16e", 0.3052, 0.125, 0.125], ["K", "16g", 0.125, 0.125, 0.5148], ["Na", "16g", 0.125, 0.125, 0.283], ["Mn", "16f", 0.125, 0.3819, 0.125], ["O", "32h", 0.0066, 0.03, 0.3811], ["O", "32h", 0.1157, 0.2947, 0.2058]], "relaxed_in": "r²SCAN+U (U = 1.7 eV on Mn)", "starting_structure": "a calculated one from the Materials Project"}, "values": {"sites": {"K1": {"Vzz_1e21_V_per_m2": 2.07, "asymmetry": 0.12, "isotope": "39K", "quadrupole_coupling_size_MHz": 3.02, "highest_NQR_line_MHz": 1.51}, "K2": {"Vzz_1e21_V_per_m2": 1.93, "asymmetry": 0.71, "isotope": "39K", "quadrupole_coupling_size_MHz": 2.82, "highest_NQR_line_MHz": 1.52}, "Na": {"Vzz_1e21_V_per_m2": 0.82, "asymmetry": 0.57, "Vzz_axis": "at 75° to its shortest bond (to O)", "isotope": "23Na", "quadrupole_coupling_size_MHz": 2.06, "highest_NQR_line_MHz": 1.09}, "Mn": {"Vzz_1e21_V_per_m2": 0.8, "asymmetry": 0.67, "isotope": "55Mn", "quadrupole_coupling_size_MHz": 6.35, "highest_NQR_line_MHz": 1.77}, "O1": {"Vzz_1e21_V_per_m2": 7.69, "asymmetry": 0.06, "isotope": "17O", "quadrupole_coupling_size_MHz": 4.76, "highest_NQR_line_MHz": 1.43}, "O2": {"Vzz_1e21_V_per_m2": 7.02, "asymmetry": 0.09, "isotope": "17O", "quadrupole_coupling_size_MHz": 4.34, "highest_NQR_line_MHz": 1.3}}}, "ground_state": {"method": "r²SCAN+U", "program": "dft", "energy_above_hull_meV_per_atom": 0, "magnetic_order": "antiferromagnetic", "kind_of_order_is_decided_in_this_method": false}, "notes_on_the_results": {"notes": ["The remaining notes are on the crystal's structure and ground state.", "The magnetic order is undecided, since the lowest states are too close to rank with confidence.", "The gap depends on the order: in r²SCAN+U and on the same k-points, another state, with a net moment of 2.0 μB per formula unit, has a gap that is 0.32 eV narrower.", "The electrons with a U may settle in several states, and this is the lowest that a search found in this cell."]}, "run_times": {"this_property": ["r²SCAN+U single point with electric field gradients (32 atoms, 96 k-points, spin-polarised): 62 s on 16 vCPUs (AMD EPYC)."]}}